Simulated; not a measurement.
{"formula": "Na3Cr2TiTe6", "space_group": "C2/m", "property": "effective masses", "method": {"name": "r²SCAN+rVV10 without spin–orbit coupling or phonons, as the bare bands' conductivity masses, averaged over each edge's carriers at 300 K", "program": "The DFT code and BoltzTraP2 26.3.1", "known_error": "We have no test on magnets, whose masses depend strongly on the functional."}, "notes": ["A carrier's mass is the harmonic mean over directions.", "The distance to the next band is the least at one k-point, among the states within 0.1 eV of the edge.", "A density-of-states mass is that of one band with both spins which would hold as many carriers.", "The moments are held in their order, which a real crystal may have lost at 300 K. Another order, even of nearly the same energy, can halve or double a heavy mass.", "Coordinates of k are in the reciprocal axes of the conventional cell.", "The remaining notes are on the crystal's structure and ground state.", "r²SCAN+rVV10 can choose the wrong magnetic order, or give one to a crystal that really has none."], "caution": "Some of these results are doubtful; see the notes after them.", "values": {"electron_mass_mₑ": 1.4, "electron_masses_by_direction_mₑ": {"at 5° from c": 2.2, "across that direction": 1.2}, "electron_density_of_states_mass_mₑ": 2.9, "effective_density_of_conduction_states_at_300_K_per_cm3": 1.2e+20, "conduction_bottom_at": "near k = (0.57, 0, −0.5)", "distance_to_the_next_conduction_band_of_its_spin_eV": 0.1, "distance_to_the_conduction_bottom_of_the_other_spin_eV": 0.57, "hole_mass_mₑ": 0.94, "hole_masses_by_direction_mₑ": {"at 12° from a": 0.43, "along b": 1.9, "at 12° from the normal to the ab plane": 3.0}, "hole_density_of_states_mass_mₑ": 1.1, "effective_density_of_valence_states_at_300_K_per_cm3": 2.9e+19, "valence_top_at": "zone-boundary point k = (0, 1, 0)", "distance_to_the_next_valence_band_of_its_spin_eV": 0.4, "distance_to_the_valence_top_of_the_other_spin_eV": 0.29}, "structure": {"cell": {"a": 7.094, "b": 12.139, "c": 7.682, "beta": 107.63}, "sites": [["Na", "2a", 0, 0, 0], ["Na", "4g", 0, 0.3354, 0], ["Cr", "4h", 0, 0.1675, 0.5], ["Ti", "2d", 0, 0.5, 0.5], ["Te", "4i", 0.2274, 0, 0.7067], ["Te", "8j", 0.2403, 0.3304, 0.708]], "relaxed_in": "r²SCAN+rVV10", "starting_structure": "a calculated one from the Alexandria database"}, "ground_state": {"method": "r²SCAN+rVV10", "program": "dft", "energy_above_hull_meV_per_atom": 20, "magnetic_order": "ferromagnetic", "kind_of_order_is_decided_in_this_method": false}, "notes_on_the_results": {"notes": ["Spin–orbit coupling, which is left out, takes much of r²SCAN+rVV10's gap, so the real masses may be far from these, and even several times lighter.", "HSE06 puts the conduction bottom near k = (0, 0.51, 0), so the electrons' masses may differ from these.", "HSE06 puts the valence top at Γ, so the holes' masses may differ from these.", "The gap of these bands, 0.11 eV, is well under HSE06's, 0.53, but HSE06 can overstate the gaps of such compounds, so either may be the nearer.", "The real crystal may be a metal, without these band edges.", "The remaining notes are on the crystal's structure and ground state.", "The magnetic order is undecided, since the lowest states are too close to rank with confidence.", "The gap depends on the order: in r²SCAN+rVV10 and on the same k-points, another state, with opposed spins and no net moment, has a gap that is 0.14 eV wider.", "Calculated moments can open a gap as narrow as this crystal's in one that is really a metal, as r²SCAN's do in TaSe₂, though a real gap may also be wider."]}, "run_times": {"this_property": ["r²SCAN+rVV10 single point with band energies, 7 runs (12 atoms, 162 k-points, spin-polarised): from 15 s (bands at 55 k-points) to 3.3 min (bands at 320 k-points) on 16 vCPUs, summing to 7.2 min.", "BoltzTraP2, band interpolation and Boltzmann transport (12 atoms, 9 bands, 735 irreducible k-points): 36 s on 4 vCPUs (Intel Xeon).", "Together these used 2.0 vCPU-hours."]}}